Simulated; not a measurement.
{"formula": "AuInTe2", "space_group": "I-42m", "property": "lattice thermal conductivity", "of": {"temperature_K": 600}, "method": {"name": "the phonons' Boltzmann equation with three-phonon, four-phonon and isotope scattering, and wave-like tunnelling between branches, on forces from r²SCAN+rVV10", "program": "The DFT code, phono3py 4.13 and FourPhonon 1.3, with our own scripts for the force constants", "known_error": "In our tests near 300 K, some in PBEsol, crystals that were too anharmonic for this method or had imaginary modes came out at 0.3 to 4 times the measured value."}, "notes": ["The crystal is taken as perfectly ordered, and any mixing of its elements on one kind of site, as in a solid solution, would usually lower the conductivity, and greatly if their masses differ widely.", "Wavevectors q are in the reciprocal axes of the conventional cell.", "The values leave out spin–orbit coupling.", "The remaining notes are on the crystal's structure and ground state.", "The gap in r²SCAN+rVV10 is typically 20 to 30% too narrow, by our tests."], "caution": "Some of these results are doubtful; see the notes after them.", "values": {"conductivity_W_per_m_K": null}, "structure": {"cell": {"a": 6.231, "c": 13.747}, "sites": [["Au", "4e", 0, 0, 0.1033], ["In", "4d", 0, 0.5, 0.25], ["Te", "8i", 0.2084, 0.2084, 0.3784]], "relaxed_in": "r²SCAN+rVV10", "starting_structure": "a calculated one from the Open Quantum Materials Database"}, "ground_state": {"method": "r²SCAN+rVV10", "program": "dft", "energy_above_hull_meV_per_atom": 8, "magnetic_order": "none"}, "notes_on_the_results": {"notes": ["The conductivity isn't settled, since in displacements as large as thermal motion's at 600 K the cubic forces are 31.9% of the harmonic ones, and we trust force constants of the lattice at rest only up to 30%. Its phonons' widths are on average 7.8% of their frequencies. The fitted force constants give no imaginary phonon.", "The solution itself came to 0.81 W/(m K), as a mean over directions. That and the figures below may be far off, and count as no values. In our tests, crystals that were too anharmonic mostly came out at 0.4 to 0.9 times their measured conductivities, but CuI at 4 times. The force constants were fitted to the forces in 140 randomly displaced supercells, with Born charges found by perturbation theory with r²SCAN.", "By direction, the solution came to 1.04 W/(m K) in the plane of a and b, and 0.34 along c.", "The heat capacity is 1.23 MJ/(m³ K). In displacements as large as classical thermal motion's, the cubic forces are 32% of the harmonic ones. The strongest bonds set that figure, which says little of a loosely held atom. Over all the modes, most of which carry little heat, the phonons' widths are on average 7.8% of their frequencies, and would be 2.8% without four-phonon scattering. Four-phonon collisions make 28% of the scattering of those that carry the heat.", "Half of the heat is carried by phonons below 21 cm⁻¹, and nine tenths below 49, in a spectrum that reaches 199 and whose widest gap runs from 119 to 140. Half is carried by free paths of over 12 nm, in modes that hold 1.8% of the heat capacity. Half is carried by phonons that are faster than 1.4 km/s, and half by those that live longer than 7.4 ps. These medians follow whichever modes still carry the heat, so more scattering can raise them. Those figures are of the mean over directions. In the worst one, half of the heat is carried by modes that hold 0.15% of the heat capacity, and the carriers' velocities have a median component that way of 0.98 km/s, and their lifetimes a median of 24 ps. In the best, those are 1.6%, 1.1 km/s and 6.8 ps.", "By frequency, 45% of the heat is carried below 20 cm⁻¹, and from there, in steps of 10 cm⁻¹, the shares are 23, 14, 8 and 4%, with 5% above 60. By branch, counted from the lowest at each wavevector, the first 6 carry 28, 24, 18, 5, 5 and 7%, and the other 18 together 14%.", "These are the 8 modes with the largest shares of the heat on this mesh of 1,210 wavevectors, each with its number of equivalent wavevectors, its frequency, speed and lifetime, and their joint share: branch 2 at q = (1/11, 0, 1/5), ×8, 12 cm⁻¹, 2.0 km/s, 24 ps, 2.4%; branch 3 at q = (1/11, 0, 1/5), ×8, 13 cm⁻¹, 1.8 km/s, 24 ps, 2.0%; branch 2 at q = (2/11, 1/11, 0), ×8, 12 cm⁻¹, 2.7 km/s, 14 ps, 1.9%; branch 3 at q = (1/11, 0, 0), ×4, 11 cm⁻¹, 2.2 km/s, 28 ps, 1.9%; branch 2 at q = (1/11, 1/11, 1/5), ×8, 11 cm⁻¹, 1.5 km/s, 38 ps, 1.8%; branch 3 at q = (0, 0, 1/5), ×2, 11 cm⁻¹, 2.1 km/s, 56 ps, 1.8%; branch 1 at q = (2/11, 1/11, 2/5), ×16, 13 cm⁻¹, 2.1 km/s, 11 ps, 1.7%; branch 2 at q = (1/11, 0, 0), ×4, 11 cm⁻¹, 2.1 km/s, 24 ps, 1.6%. The modes nearest Γ also stand for the longer waves that the mesh misses, so their shares, and those of the lowest frequencies, depend on the mesh. The four-phonon rates are sampled at random, so the lifetime and share of a mode that is scattered mostly that way can be far off.", "It would be 40% higher without four-phonon scattering, the same with one isotope of each element, and 1% lower by relaxation times, which treat every collision as resisting the flow. Tunnelling between modes gives 16% of it, or 0.13 W/(m K), which is left out of the shares of the heat above. Our own correction for the longest sound waves, which phono3py's mesh samples poorly, gives 7% of the conductivity. In grains of 100 nm, whose walls scatter every phonon, it is 0.69 W/(m K), or 85% as much. That includes 0.13 W/(m K) of tunnelling, which was calculated again with the walls' scattering added to the modes' widths. Of the heat in those grains, tunnelling aside, half is carried below 22 cm⁻¹ and nine tenths below 51, and the lowest three branches carry 65%. With tunnelling, the conductivity within such a grain is 0.92 W/(m K) along a, 0.92 along b and 0.25 along c. Tunnelling isn't calculated again for the mean values without four-phonon scattering and with one isotope of each element, but is held at 0.13 W/(m K).", "By the fitted force constants, the lowest optical mode at Γ is 32 cm⁻¹, moving the atoms mostly perpendicular to c, with 47% of its kinetic energy on Au, 43% on Te and 10% on In; and the lowest mode of the waves that double the cell, at the zone-boundary point q = (0, 0, 1), is 13 cm⁻¹, moving the atoms mostly perpendicular to c, with 44% of its kinetic energy on Te, 37% on Au and 19% on In. Under 40 cm⁻¹ the fit can be off by tens of cm⁻¹, and can hide a weak instability. A mode can be low because its atoms are heavy, so these shares needn't show which atom is held most loosely.", "At 600 K its phonons are strongly damped. Heat then also shifts their frequencies, which is left out, and can change the value by a third or more.", "A separate calculation of its harmonic spectrum, by frozen waves, found no imaginary mode at its own wavevectors."]}, "run_times": {"this_property": ["Drawing of randomly displaced supercells: 1 s on 4 vCPUs (Intel Xeon).", "r²SCAN+rVV10 single point, 110 runs: from 8 s (40 atoms, 4 k-points) to 26 s (40 atoms, 12 k-points) on 16 vCPUs (AMD EPYC), summing to 25 min.", "r²SCAN+rVV10 single point, 34 runs: from 15 s (24 atoms, 6 k-points) to 26 s (32 atoms, 4 k-points) on 4 vCPUs (AMD EPYC), summing to 11 min.", "r²SCAN DFPT permittivity and Born charges with their ground state (8 atoms, 75 k-points, further k-points of its own for the field's response): 21 s on 16 vCPUs (AMD EPYC).", "phono3py and FourPhonon, phonon Boltzmann transport with three-phonon scattering and randomly sampled four-phonon processes, after a fit of force constants to given forces (8 atoms, 1,210 three-phonon q-points): 2.4 min on 16 vCPUs (AMD EPYC).", "Together these used 8.2 vCPU-hours."]}}